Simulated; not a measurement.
{"formula": "Tl4TeCl2", "space_group": "I-42d", "property": "orbital make-up of the electronic states", "method": {"name": "r²SCAN+rVV10, with Löwdin's projections of the states", "program": "our DFT code", "known_error": "In our tests on 61 crystals, our DFT code and VASP agreed within 0.05 eV on a centre and 1 point on a share nine times in ten, but another choice of orbitals often changes a share by 10 to 60% of itself, and typically moves a centre by 0.1 eV, or by 0.3 for an early metal's d and 0.7 for a metal's p."}, "notes": ["Our DFT code projects the states on free atoms' orbitals, made orthogonal by Löwdin's method, and our own script averages over energy, so counts and shares are approximate.", "A shell's centre is the mean energy of the middle 80% of its filled states, over all its element's atoms, and its marks are the means around their 10% and 90% points. Its count includes its share of the bonds, so a formally empty shell has one too.", "Energies are from the valence-band top, and states are counted down to −17 eV. A shell may have gaps between its marks, so its centre is a mean and needn't be a level. Weight in a distant band can pull a mark far out, and the centre too.", "The shares of the highest filled and the lowest empty state are means over any states that are degenerate with them. Those within 0.3 eV can differ, since a flatter band nearby can outweigh that state.", "The rest of the states lies in shells that aren't named, such as most elements' outer s, or in no orbital, as between the atoms.", "These states are calculated without spin–orbit coupling, which would split Te 5p and Tl 6p.", "The remaining notes are on the crystal's structure and ground state.", "Without spin–orbit coupling, the gap in r²SCAN+rVV10 of a halide of Tl or Pb is typically about 10% too narrow.", "With spin–orbit coupling a gap in r²SCAN+rVV10 is usually too narrow, so it needn't be nearer the real one than the gap without."], "values": {"filled_shells": {"Tl 6s": {"electrons_per_atom": 1.8, "centre_eV": -4.75, "lower_mark_eV": -6.3, "upper_mark_eV": -1.3}, "Tl 6p": {"electrons_per_atom": 1.0, "centre_eV": null, "lower_mark_eV": null, "upper_mark_eV": -0.8}, "Te 5s": {"electrons_per_atom": 1.7, "centre_eV": -10.21, "lower_mark_eV": -11.5, "upper_mark_eV": -7.4}, "Te 5p": {"electrons_per_atom": 4.4, "centre_eV": -1.48, "lower_mark_eV": -5.0, "upper_mark_eV": -0.4}, "Cl 3p": {"electrons_per_atom": 5.4, "centre_eV": -3.17, "lower_mark_eV": -5.0, "upper_mark_eV": -2.0}}, "shares_within_0.3_eV_of_the_valence_band_top_percent": {"Te 5p": 51, "Tl 6s": 27, "Tl 6p": 15, "Cl 3p": 6, "the rest": 1}, "shares_within_0.3_eV_of_the_conduction_band_bottom_percent": {"Tl 6p": 78, "Cl 3p": 3, "Te 5s": 3, "Tl 6s": 3, "Te 5p": 2, "the rest": 10}, "shares_of_the_highest_filled_state_percent": {"Te 5p": 48, "Tl 6s": 35, "Tl 6p": 12, "Cl 3p": 4, "the rest": 1}, "shares_of_the_lowest_empty_state_percent": {"Tl 6p": 79, "Te 5s": 4, "Tl 6s": 2, "Te 5p": 2, "Cl 3p": 1, "the rest": 12}}, "structure": {"cell": {"a": 9.509, "c": 9.775}, "sites": [["Tl", "16e", 0.071, 0.1715, 0.31], ["Te", "4a", 0, 0, 0], ["Cl", "8d", 0.3438, 0.25, 0.125]], "relaxed_in": "r²SCAN+rVV10", "starting_structure": "a calculated one from the Alexandria database"}, "ground_state": {"method": "r²SCAN+rVV10", "program": "our DFT code", "energy_above_hull_meV_per_atom": 26, "magnetic_order": "none"}, "notes_on_the_results": {"notes": ["Part of Tl 6p lies far down, among the s bands, which pull its lower mark down to −12.7 eV, and can pull its centre too, which comes out at −4.15 eV, so neither is given as a value."]}, "run_times": {"this_property": ["Our DFT code, r²SCAN+rVV10 single point with density of states (14 atoms, 4×4×4 k-mesh, 9×9×9 k-mesh for the density of states): 31 s on 16 vCPUs (AMD EPYC)."]}}